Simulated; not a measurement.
{"material": "amorphous Sn₇₄Ga₁₈Zn₈ oxide", "family": "amorphous oxide semiconductors", "design": {"base": "Sn", "second": "Zn", "second_percent": 8, "third": "Ga", "third_percent": 18, "fourth": null, "fourth_percent": 0}, "nominal_atomic_percent": {"Ga": 6.36, "O": 64.66, "Sn": 26.15, "Zn": 2.83}, "method": "One cell of this glass, which learned potentials quenched from the melt and DFT then relaxed. One cell's values scatter about the glass's. Springs kept the hot anions from pairing. So fast a quench leaves more disorder than a real glass has, and the composition may really crystallise or unmix. VASP then calculated the cells in r²SCAN+rVV10 at one k-point, without spin. A cell counts as relaxed if no force is over 0.15 eV/Å. A learned potential proposes how the ions follow a strain or a field, and directions in which it slides are pinned. That can leave one cell's modulus a fifth too high. The moduli are Voigt's averages, an upper bound. Neighbours are counted within 1.32 times the cation's usual distance to its three nearest anions, and their means are over the cations. The mean bond length averages each kind of bond's median. The formation energy is from the elements' crystals and molecules, whose runs had their own cutoff and k-meshes, with no correction. The electrons' responses are plain r²SCAN's. The spectrum is of independent electrons on a finer mesh, with the empty bands raised by HSE06's shift. Tauc's line is fitted where α is 30,000 to 200,000 per cm, and no gap is given where it ends well below the cells' lowest transitions. The index is at 633 nm, from ε∞ in a finite field, with that spectrum's dispersion.", "check_against_measurements": {"summary": "Against measurements on dense films and bulk glasses of oxides and oxynitrides, this method's mean error, and its root-mean-square error in a change, were: density 1% low and 5% (45 cases); Young's modulus 18% low and 21% (29 cases); index 1% high and 3% (34 cases); dielectric constant κ 3% low and 37% (76 cases); Tauc gap 13% low and 23% (31 cases, and 1 with no value). Over amorphous materials of all sorts, they were 1% high and 2% for 50 bond lengths, and 1% high and 13% for 53 coordination numbers. No formation energy or thermal conductivity was compared.", "properties": {"density": {"bar": "met", "least_change_taken_as_resolved": "12%"}, "Young's modulus": {"bar": "missed, with an error in a change of 21% (23% among films), against a bar of 11% and 64% for predicting no change", "least_change_taken_as_resolved": "26%"}, "refractive index": {"bar": "missed, with an error in a change of 4.1% among films, against a bar of 3.5% and 19% for predicting no change", "least_change_taken_as_resolved": "7%"}, "dielectric constant κ": {"bar": "missed, with an error in a change of 37% (45% among films), against a bar of 15% and 90% for predicting no change", "least_change_taken_as_resolved": "57%"}, "mean bond length": {"bar": "missed, with an error in a change of 2.7% among films, against a bar of 2% and 22% for predicting no change", "least_change_taken_as_resolved": "4%"}, "mean coordination number": {"bar": "missed, with an error in a change of 13% (15% among films), against a bar of 10% and 69% for predicting no change", "least_change_taken_as_resolved": "17%"}}}, "atoms_in_the_cell": {"Ga": 6, "O": 64, "Sn": 26, "Zn": 3}, "density_g_per_cm3": 6.403, "youngs_modulus_gpa": 134.667, "mean_coordination": 5.686, "mean_bond_length_angstrom": 2.046, "formation_energy_ev_per_atom": -1.76, "bulk_modulus_gpa": 131.192, "shear_modulus_gpa": 50.668, "failures": [], "structure_from_the_learned_potential": {"cubic_cell_side_angstrom": 10.715, "positions_angstrom": {"Ga": [[9.825, 10.275, 1.579], [6.455, 7.45, 4.924], [8.917, 4.471, 7.684], [0.61, 8.798, 4.219], [9.658, 1.677, 7.151], [2.909, 6.754, 3.215]], "O": [[9.154, 3.317, 3.109], [10.544, 4.226, 0.718], [6.484, 1.059, 1.376], [1.517, 3.733, 2.81], [8.108, 1.349, 8.077], [3.391, 7.022, 0.616], [5.893, 2.398, 6.763], [9.519, 0.504, 10.589], [9.146, 6.228, 3.057], [5.377, 4.939, 7.049], [10.329, 3.261, 7.866], [9.58, 6.016, 6.974], [6.958, 8.302, 3.338], [8.171, 9.153, 1.263], [2.509, 9.486, 1.043], [0.285, 0.491, 7.362], [0.759, 2.35, 5.111], [1.463, 7.418, 9.569], [7.188, 5.18, 1.533], [10.203, 8.814, 8.387], [8.077, 3.995, 6.063], [7.236, 9.871, 9.625], [4.042, 4.257, 4.997], [5.285, 10.492, 7.488], [6.742, 5.601, 4.501], [7.824, 7.549, 8.539], [2.972, 0.541, 4.164], [0.004, 4.951, 4.592], [2.377, 8.557, 3.606], [4.54, 7.584, 4.508], [3.797, 2.492, 9.206], [9.013, 6.763, 0.264], [5.94, 10.5, 4.696], [2.71, 1.682, 7.132], [4.874, 5.186, 9.783], [2.929, 1.808, 1.365], [8.35, 7.497, 5.228], [4.194, 5.611, 2.726], [10.615, 9.213, 0.088], [5.992, 7.435, 0.885], [10.652, 8.799, 2.514], [0.309, 8.21, 5.99], [4.61, 8.19, 9.307], [1.296, 6.451, 2.142], [2.166, 10.0, 8.86], [5.347, 3.486, 1.306], [6.079, 2.07, 9.651], [2.156, 4.393, 6.869], [8.228, 2.86, 0.434], [1.149, 1.931, 9.84], [2.734, 9.603, 6.243], [7.627, 4.425, 8.953], [6.487, 2.581, 3.866], [2.921, 6.965, 7.532], [0.379, 1.114, 2.11], [4.482, 0.014, 10.314], [7.627, 9.531, 6.808], [5.651, 7.494, 6.636], [8.72, 1.343, 5.561], [2.086, 4.591, 9.778], [4.82, 9.738, 2.375], [8.638, 0.378, 2.887], [0.226, 10.585, 4.575], [2.315, 6.114, 4.851]], "Sn": [[3.122, 6.265, 9.442], [8.84, 5.538, 5.005], [5.169, 5.539, 1.077], [1.226, 7.976, 0.866], [1.168, 2.717, 0.975], [9.109, 8.043, 6.936], [3.707, 0.512, 8.462], [4.416, 8.855, 0.519], [6.78, 10.251, 2.765], [7.254, 3.091, 2.138], [4.006, 9.556, 4.454], [1.653, 0.613, 5.801], [6.91, 0.663, 6.407], [4.669, 1.847, 0.434], [8.823, 8.575, 10.009], [3.985, 6.122, 6.056], [10.633, 4.981, 2.559], [6.178, 8.724, 8.159], [5.724, 3.694, 8.555], [1.896, 4.088, 4.901], [9.922, 1.588, 3.904], [1.763, 3.204, 8.38], [7.809, 7.184, 1.881], [7.763, 1.152, 10.087], [6.022, 3.84, 5.312], [1.522, 8.486, 7.688]], "Zn": [[0.399, 0.122, 9.398], [2.279, 0.214, 2.348], [8.626, 4.756, 10.659]]}}, "structure_relaxed_by_dft": {"cubic_cell_side_angstrom": 10.701, "positions_angstrom": {"Ga": [[9.809, 10.265, 1.576], [6.45, 7.444, 4.918], [8.911, 4.468, 7.68], [0.594, 8.773, 4.212], [9.654, 1.686, 7.138], [2.907, 6.749, 3.2]], "O": [[9.142, 3.32, 3.111], [10.524, 4.223, 0.712], [6.469, 1.051, 1.377], [1.523, 3.733, 2.802], [8.099, 1.347, 8.066], [3.383, 7.002, 0.625], [5.88, 2.39, 6.757], [9.503, 0.508, 10.578], [9.13, 6.219, 3.054], [5.36, 4.936, 7.039], [10.335, 3.267, 7.864], [9.578, 6.015, 6.97], [6.955, 8.296, 3.333], [8.15, 9.144, 1.257], [2.493, 9.464, 1.036], [0.296, 0.49, 7.341], [0.762, 2.355, 5.1], [1.445, 7.391, 9.552], [7.176, 5.179, 1.542], [10.188, 8.821, 8.376], [8.073, 3.978, 6.053], [7.219, 9.851, 9.617], [4.028, 4.23, 4.99], [5.284, 10.477, 7.479], [6.73, 5.588, 4.501], [7.811, 7.528, 8.53], [2.978, 0.551, 4.158], [0.005, 4.948, 4.595], [2.369, 8.555, 3.595], [4.532, 7.571, 4.49], [3.794, 2.504, 9.187], [9.023, 6.757, 0.266], [5.93, 10.486, 4.693], [2.714, 1.685, 7.116], [4.875, 5.184, 9.766], [2.93, 1.801, 1.367], [8.349, 7.49, 5.217], [4.198, 5.594, 2.725], [10.601, 9.205, 0.082], [5.985, 7.431, 0.877], [10.614, 8.769, 2.51], [0.31, 8.192, 5.989], [4.586, 8.174, 9.296], [1.281, 6.436, 2.143], [2.169, 9.983, 8.851], [5.338, 3.485, 1.295], [6.064, 2.059, 9.633], [2.159, 4.404, 6.87], [8.215, 2.851, 0.435], [1.157, 1.925, 9.828], [2.74, 9.588, 6.238], [7.607, 4.417, 8.942], [6.478, 2.568, 3.859], [2.92, 6.959, 7.518], [0.375, 1.123, 2.105], [4.477, 0.009, 10.303], [7.625, 9.516, 6.795], [5.635, 7.501, 6.623], [8.71, 1.341, 5.548], [2.096, 4.577, 9.794], [4.809, 9.721, 2.376], [8.621, 0.374, 2.894], [0.234, 10.571, 4.561], [2.309, 6.114, 4.845]], "Sn": [[3.119, 6.259, 9.429], [8.828, 5.528, 5.002], [5.162, 5.535, 1.071], [1.204, 7.955, 0.862], [1.183, 2.726, 0.97], [9.099, 8.032, 6.928], [3.706, 0.513, 8.45], [4.402, 8.842, 0.524], [6.768, 10.24, 2.763], [7.244, 3.096, 2.134], [4.0, 9.544, 4.456], [1.662, 0.617, 5.783], [6.907, 0.66, 6.399], [4.667, 1.837, 0.439], [8.813, 8.565, 9.994], [3.981, 6.119, 6.04], [10.611, 4.967, 2.558], [6.165, 8.707, 8.155], [5.705, 3.686, 8.544], [1.894, 4.09, 4.898], [9.909, 1.588, 3.897], [1.772, 3.204, 8.375], [7.803, 7.178, 1.875], [7.747, 1.145, 10.073], [6.005, 3.827, 5.304], [1.523, 8.475, 7.679]], "Zn": [[0.393, 0.125, 9.382], [2.264, 0.207, 2.345], [8.623, 4.748, 10.635]]}}, "run_times": ["melt and quench on the learned potential PET-MAD-S 1.6 (with VASP's single points, to correct its pressure), 6 runs (99 to 102 atoms): 1,723 to 4,241 s each on 16 vCPUs (AMD EPYC, Intel Xeon).", "r²SCAN+rVV10 relaxation in VASP, 6 runs (99 to 102 atoms): 910 to 2,302 s each on 16 vCPUs (AMD EPYC, Intel Xeon).", "r²SCAN response to a field in VASP, 4 runs (99 to 102 atoms): 1,096 to 4,264 s each on 16 vCPUs (AMD EPYC, Intel Xeon).", "r²SCAN+rVV10 force constants in VASP, 4 runs (99 to 102 atoms): 1,492 to 1,755 s each on 16 vCPUs (AMD EPYC, Intel Xeon).", "r²SCAN+rVV10 elastic constants in VASP, 6 runs (99 to 102 atoms): 2,486 to 3,564 s each on 16 vCPUs (AMD EPYC, Intel Xeon).", "HSE06 levels in VASP, 4 runs (99 to 102 atoms): 273 to 392 s each on 16 vCPUs (AMD EPYC, Intel Xeon).", "r²SCAN optical spectrum in VASP, 4 runs (99 to 102 atoms): 1,736 to 2,905 s each on 16 vCPUs (AMD EPYC)."]}